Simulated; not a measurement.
{"formula": "AgAu4", "space_group": "I4/m", "property": "relaxed structure and formation energy", "method": {"name": "r²SCAN", "program": "dft", "known_error": "On alloys and other crystals with few anions or none in our tests, it missed measured formation enthalpies by 0.05 eV per atom and volumes by 1.5% on average. Its competing phases and elements may have used one too. Put on one zero, their energies agreed within 0.13 meV per atom in nine of ten, but about one magnetic run in fifty ended in another state."}, "notes": ["A learned potential took the relaxation's first steps, and DFT finished it. No distortion of lower symmetry was looked for, except any that an order of spins or orbitals brings, so the crystal may be unstable against one.", "The values with spin–orbit coupling rest on a further run, with no atom moved. All the others leave it out.", "The hull is built from a list of measured and predicted phases of these elements, in the same method. Most of those were relaxed by a learned potential and then loosely by DFT, which in a few left the potential's cell as it was.", "In our tests the cohesive energies of 22 transition metals missed by 0.4 eV per atom on average, and a compound carries its elements' errors in proportion.", "The states at the Fermi level are averaged over about 0.1 eV.", "The formation energy is relative to fcc Ag and fcc Au.", "Our list of phases has no other structure of this formula, so none was compared."], "structure": {"cell": {"a": 6.509, "c": 4.124}, "sites": [["Ag", "2a", 0, 0, 0], ["Au", "8h", 0.2004, 0.3997, 0]], "relaxed_in": "r²SCAN", "before_relaxation": {"source": "a calculated one from the Alexandria database", "space_group": "I4/m", "cell": {"a": 6.533, "c": 4.214}, "sites": [["Ag", "2a", 0, 0, 0], ["Au", "8h", 0.2005, 0.4001, 0]]}}, "values": {"formation_energy_eV_per_atom": -0.045, "energy_above_hull_meV_per_atom": 4, "cohesive_energy_eV_per_atom": 3.36, "band_gap_eV": 0.0, "states_at_fermi_level_per_eV_per_atom": 0.26, "unenhanced_sommerfeld_coefficient_mJ_per_K2_per_mol_of_atoms": 0.61, "density_g_per_cm3": 17.02, "volume_Å3_per_atom": 17.47, "magnetic_order": "none", "formation_energy_with_spin_orbit_eV_per_atom": -0.042, "band_gap_with_spin_orbit_eV": 0.0, "states_at_fermi_level_with_spin_orbit_per_eV_per_atom": 0.27, "dimensions_of_bonding": 3, "is_polar": false, "nearest_neighbours_Å": {"Ag–Au": 2.91, "Au–Au": 2.91}, "neighbours": {"Ag": "12 Au at 2.91 Å [cuboctahedron]", "Au": "9 Au (4 at 2.91 and 5 at 2.92 Å) and 3 Ag at 2.91 Å [cuboctahedron]"}, "lowest_mixture_of_other_formulas": [{"formula": "AgAu3", "space_group": "Pm-3m", "share_of_atoms": 0.64, "formation_energy_eV_per_atom": -0.06, "structure_is_from": "the Materials Project"}, {"formula": "AgAu8", "space_group": "I4/mmm", "share_of_atoms": 0.36, "formation_energy_eV_per_atom": -0.028, "structure_is_from": "Alexandria"}], "energy_above_that_mixture_meV_per_atom": 4}, "notes_on_the_results": {"notes": ["The relaxed crystal is itself among the listed phases, one from Alexandria.", "No lower state came from starting with parallel spins."]}, "run_times": {"relaxation_and_ground_state": ["The learned potential PET-MAD, first guess at the structure, which DFT may not use (5 atoms): 15 s on 4 vCPUs (Intel Xeon).", "r²SCAN single point, 5 runs (5 atoms): from 6 s (96 k-points, spin-polarised) to 13 s (1,215 k-points) on 4 vCPUs (AMD EPYC), summing to 40 s.", "r²SCAN relaxation (5 atoms, 384 k-points, 7 steps): 10 s on 4 vCPUs (AMD EPYC).", "r²SCAN relaxation (5 atoms, 1,215 k-points, 6 steps): 9 s on 16 vCPUs (AMD EPYC).", "r²SCAN single point with band energies (5 atoms, 500 k-points, bands at 366 k-points): 15 s on 4 vCPUs (AMD EPYC).", "r²SCAN single point with density of states (5 atoms, 7×7×7 k-mesh, 14×14×14 k-mesh for the density of states): 9 s on 4 vCPUs (AMD EPYC).", "r²SCAN+SOC single point with density of states (5 atoms, 7×7×7 k-mesh, 14×14×14 k-mesh for the density of states): 21 s on 16 vCPUs (AMD EPYC).", "Together these used 14 vCPU-minutes."]}}